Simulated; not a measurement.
{"formula": "CsBi", "space_group": "P2_1/c", "property": "effective masses", "method": {"name": "r²SCAN+rVV10 without spin–orbit coupling or phonons, as the bare bands' conductivity masses, averaged over each edge's carriers at 300 K", "program": "The DFT code and BoltzTraP2 26.3.1", "known_error": "Without spin–orbit coupling, masses in compounds of Tl, Pb, Bi, Po or At can be far off, and in our tests on two lead chalcogenides were about four times the measured ones or more."}, "notes": ["A carrier's mass is the harmonic mean over directions.", "The distance to the next band is the least at one k-point, among the states within 0.1 eV of the edge.", "Spin–orbit coupling on its heavy atoms can change the masses markedly.", "Coordinates of k are in the reciprocal axes of the conventional cell.", "The remaining notes are on the crystal's structure and ground state.", "The ground state's band edges weren't searched for again with spin–orbit coupling, so its gap with that may be too wide. The ground state's two gaps alone don't show whether spin–orbit coupling has inverted the bands.", "Without spin–orbit coupling, the gap in r²SCAN+rVV10 of a compound of Pb, Bi or Po can be far wider than the real one, as it is in PbTe and Bi₂Te₃."], "caution": "Some of these results are doubtful; see the notes after them.", "structure": {"cell": {"a": 15.297, "b": 7.638, "c": 14.441, "beta": 113.87}, "sites": [["Cs", "4e", 0.1058, 0.1996, 0.4718], ["Cs", "4e", 0.1582, 0.5781, 0.6842], ["Cs", "4e", 0.3458, 0.6226, 0.047], ["Cs", "4e", 0.3808, 0.1428, 0.8684], ["Bi", "4e", 0.0731, 0.7029, 0.3756], ["Bi", "4e", 0.1, 0.0664, 0.7331], ["Bi", "4e", 0.3972, 0.1034, 0.1458], ["Bi", "4e", 0.4326, 0.6625, 0.8146]], "relaxed_in": "r²SCAN+rVV10", "starting_structure": "a calculated one from the Materials Project"}, "values": {"electron_mass_mₑ": 0.55, "electron_masses_by_direction_mₑ": {"along b": 0.24, "at 8° from c": 0.93, "at 8° from the normal to the bc plane": 3.5}, "electron_density_of_states_mass_mₑ": 0.77, "effective_density_of_conduction_states_at_300_K_per_cm3": 1.7e+19, "conduction_bottom_at": "Γ", "distance_to_the_next_conduction_band_eV": 0.04, "hole_mass_mₑ": 0.76, "hole_masses_by_direction_mₑ": {"along b": 0.33, "along [101]": 1.8, "at 5° from [10−1]": 3.4}, "hole_density_of_states_mass_mₑ": 1.2, "effective_density_of_valence_states_at_300_K_per_cm3": 3.2e+19, "valence_top_at": "Γ", "distance_to_the_next_valence_band_eV": 0.0}, "ground_state": {"method": "r²SCAN+rVV10", "program": "dft", "energy_above_hull_meV_per_atom": 0, "magnetic_order": "none"}, "notes_on_the_results": {"notes": ["Spin–orbit coupling may invert these bands, which would make these masses false.", "With spin–orbit coupling the valence top is at a point near k = (0, 0.25, 0), so the holes' masses may differ from these."]}, "run_times": {"this_property": ["r²SCAN+rVV10 single point with band energies, 6 runs (32 atoms, 16 k-points): from 28 s (bands at 18 k-points) to 6.7 min (bands at 320 k-points) on 16 vCPUs (AMD EPYC), summing to 19 min.", "BoltzTraP2, band interpolation and Boltzmann transport (32 atoms, 11 bands, 525 irreducible k-points): 10 s on 4 vCPUs (AMD EPYC).", "Together these used 5.0 vCPU-hours."]}}